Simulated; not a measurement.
{"formula": "Na3AsS3", "space_group": "P2_13", "property": "point defect", "of": {"defect": "S on As's site"}, "method": {"name": "r²SCAN supercell at one k-point, searched from several starting structures in PBEsol, corrected for its size, and set against HSE06's band edges", "program": "VASP 6.6.1, with our DFT code for the band edges and the permittivity, and pydefect 0.10.1 for the correction"}, "notes": ["Charges from +1 to −1 were calculated, in a supercell of 56 atoms whose images lie 12.1 Å apart. There, at one mean-value k-point, away from Γ, VASP relaxed nine defect structures with PBEsol, and then, with r²SCAN, the best at each charge that the defect held. A relaxation stops, often at its first step in the second functional, once it is predicted to gain under 4 meV more in the first or 8 meV in the second, and that gain is counted. One that runs out of steps may have up to 50 meV left. The size correction (after Kumagai and Oba) uses a static permittivity of 9.9.", "The remaining notes are on the crystal's structure and ground state.", "The gap in r²SCAN is typically 20 to 30% too narrow, by our tests."], "caution": "Some of these results are doubtful; see the notes after them.", "values": {"host_band_gap_eV": 3.43, "stable_charges": [1, -1], "transition_levels": [{"charges": "+1/-1", "above_valence_band_eV": 1.58, "below_conduction_band_eV": 1.86}], "formation_energy_with_fermi_level_at_valence_band_top_eV": {"+1": -0.57, "0": 1.16, "-1": 2.58}, "formation_energy_with_fermi_level_in_mid_gap_eV": 0.86, "growth_for_these_energies": {"favours_the_defect": "most", "chemical_potentials_from_elements_at_0_K_eV": {"S": -0.28, "As": -0.98}, "in_equilibrium_with": ["solid Na₂S from the Materials Project", "solid Na₃AsS₄ (structure by analogy)"]}, "opposite_growth": {"chemical_potentials_from_elements_at_0_K_eV": {"S": -0.93, "As": 0.0}, "in_equilibrium_with": ["elemental As", "solid Na₂S from the Materials Project"], "adds_to_formation_energy_eV": 1.64}, "capture_of_a_carrier": {"charge_before": 0, "captures": "hole", "zero_phonon_line_eV": 1.74, "relaxation_energy_eV": 1.35, "mean_phonon_energy_meV": 18, "huang_rhys_factor": 74.4, "classical_barrier_to_nonradiative_capture_eV": 0.03, "emission_peak_if_radiative_eV": null, "emission_width_at_300_K_eV": null}}, "structure": {"cell": {"a": 8.533}, "sites": [["Na", "4a", 0.0814, 0.0814, 0.0814], ["Na", "4a", 0.3115, 0.3115, 0.3115], ["Na", "4a", 0.8183, 0.8183, 0.8183], ["As", "4a", 0.5278, 0.5278, 0.5278], ["S", "12b", 0.0016, 0.2245, 0.3948]], "relaxed_in": "r²SCAN", "starting_structure": "a measured one from the Crystallography Open Database"}, "ground_state": {"method": "r²SCAN", "program": "our DFT code", "energy_above_hull_meV_per_atom": 0, "magnetic_order": "none"}, "notes_on_the_results": {"notes": ["Aligned by the mean electrostatic potential, HSE06's valence-band top lies 0.34 eV below r²SCAN's, and its conduction-band bottom 0.21 eV above r²SCAN's, whose gap is 2.88 eV with the supercell's settings. Unless it is said below, a deep level stays put while those edges move, so its depth changes by that edge's shift.", "The level (+1/−1) takes more than one electron at once (negative U), and there the charge 0 lies 0.16 eV higher.", "At a charge of +1, it has 3 S at 2.05 Å, where As had 3 S at 2.26 Å. At a charge of −1, it has 2 S at 2.08 Å, where As had 3 S at 2.26 Å (of which 1 S is now 3.68 Å away), and lies 0.9 Å off the site, and one Na atom has moved 1.1 Å towards the defect's site.", "At a charge of 0 the defect can capture a hole from the valence-band top, which frees 1.74 eV. The atoms then move, by 4.5 amu^½ Å in mass-weighted distance, and give 1.35 eV to phonons, so the emission peaks at 0.38 eV. Of that relaxation, 0.24 eV is the correction for the cell's size, mostly for the ions' polarisation beyond it. The motion and its forces are only those within the cell. By the forces that set off that motion, the phonons' mean energy is 18 meV, and so the Huang–Rhys factor is 74. That makes the band 0.37 eV wide at half its height in the cold, and 0.63 eV at 300 K. The two states' parabolas cross 0.03 eV up, which is the classical barrier to capture without light. Any error in HSE06's gap passes into these energies. This capture is at the level (+1/0), 1.74 eV above the valence-band top and 1.70 eV below the conduction-band bottom. That isn't among the levels above, since the state at a charge of 0 misses being stable by 0.16 eV where it comes nearest. In that state, with one unpaired electron and 84% of the atoms' spin on two S, it has 2 S at 2.05 Å, where As had 3 S at 2.26 Å (of which 1 S is now 2.74 Å away), and lies 0.3 Å off the site. Stiff modes rule the phonons' mean energy, so the Huang–Rhys factor is a lower bound. By these energies so much of what the capture frees goes to phonons that it would hardly give light, so its peak and width are only for information. The hole is taken from its band's edge, though by this method it first traps itself in this crystal, by 0.67 eV, which would lower the zero-phonon line by as much. In our tests in GaN, this method's emission peaks were 0.15 to 0.9 eV too low.", "With the Fermi level less than 0.57 eV above the valence-band top, or less than 0.85 eV below the conduction-band bottom, its energy is below zero, so it would form until it had pushed the Fermi level back.", "Only the nearest neighbours are listed, so longer bonds may be left out. HSE06 often makes so wide a gap too narrow, by a few tenths of an eV or, in the widest, by over 2 eV, so levels may lie further from one edge or both than is given, and one just inside the true gap may be missed. The edges' error also passes into the formation energies of charged states, and of those with a shallow or localised carrier.", "The remaining notes are on the crystal's structure and ground state.", "Learned potentials relaxed some other structures of this formula and put them higher, and DFT didn't calculate them, so one may still be lower."], "on_the_method": {"known_error": "This sort of defect wasn't checked systematically, but donors' levels deeper than 0.1 eV were 0.4 eV from measured ones on average, and anion vacancies' 0.6 eV; formation energies were 0.5 eV off for Schottky and Frenkel pairs, nearly all in halides, and a like calculation of neutral oxygen vacancies was 0.8 eV off."}}, "run_times": {"this_property": ["Our DFT code, r²SCAN single point (28 atoms, 3×3×3 k-mesh): 9 s on 4 vCPUs (Intel Xeon 6975P-C).", "Our DFT code, HSE06 single point with band energies (28 atoms, 3×3×3 k-mesh, bands at 2 k-points): 3.1 min on 16 vCPUs (Intel Xeon).", "Our DFT code, r²SCAN single point with band energies (28 atoms, 32 k-points, bands at 4 k-points): 14 s on 4 vCPUs (AMD EPYC).", "Our DFT code, r²SCAN DFPT Γ-point phonons, permittivity and Born charges with their ground state (28 atoms, 32 k-points, further k-points of its own for the field's response): 88 s on 16 vCPUs (AMD EPYC).", "pydefect, finite-size charge corrections, 10 runs: 2 to 4 s each on 4 vCPUs, summing to 34 s.", "Its runs, timed or not, include those on the perfect crystal, and any on an element, but not those behind its hull of competing phases."]}}